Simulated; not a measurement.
{"formula": "CoSe2", "space_group": "Pa-3", "property": "Bader charges", "method": {"name": "r²SCAN, with Bader's analysis of the density", "program": "our DFT code", "known_error": "In our tests on over 100 crystals, our DFT code's and VASP's mean charges of an element differed by 0.01 e in the median, and by about 0.3 e at most, in perchlorates, where our DFT code's match a calculation with all the electrons."}, "notes": ["A Bader charge is not an oxidation state: in a salt it's usually smaller, and in an alloy it also counts how the atoms share the space.", "Our own script averages the atoms' charges, and gives any maximum of the density on a bond between two like atoms of a non-metal or metalloid to those atoms.", "Electrons between the atoms, as in an electride, count as an atom's unless the density has a maximum there.", "The remaining notes are on the crystal's structure and ground state.", "A real form can lie above another if it is made at high pressure or temperature. DFT can also misrank two forms, as r²SCAN puts rutile above anatase, and hcp Co above bcc.", "Without a U, r²SCAN can turn an insulating sulfide or selenide with moments into a metal, as r²SCAN did GaV₄S₈ in our tests, though most such metals had no gap in HSE06 either.", "r²SCAN can give a metal moments that are too large, or that the real one lacks, and can choose the wrong order."], "caution": "The crystal's structure or ground state is in some doubt; see the notes after the results.", "structure": {"cell": {"a": 5.886}, "sites": [["Co", "4a", 0, 0, 0], ["Se", "8c", 0.381, 0.381, 0.381]], "relaxed_in": "r²SCAN", "starting_structure": "a measured one from the Crystallography Open Database"}, "values": {"mean_charges_e": {"Co": 0.57, "Se": -0.28}, "mean_basin_volumes_Å3": {"Co": 11.1, "Se": 20.0}}, "ground_state": {"method": "r²SCAN", "program": "our DFT code", "energy_above_hull_meV_per_atom": 10, "magnetic_order": "ferromagnetic"}, "notes_on_the_results": {"notes": ["The remaining notes are on the crystal's structure and ground state.", "The crystal lies 10 meV per atom above another structure of this formula, one from the Materials Project in space group Pnnm.", "The Co ions lie on a symmetry axis and, by a rough count from the net moment, may have their d level partly filled, and no run started from a Jahn–Teller distortion that alternates from ion to ion. So r²SCAN could have missed a gap that needs such a distortion, or an order of the orbitals or charges."]}, "run_times": {"this_property": ["Our DFT code, r²SCAN single point with Bader charges (12 atoms, 432 k-points, spin-polarised): 65 s on 4 vCPUs (AMD EPYC)."]}}